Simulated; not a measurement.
{"step": "Ru(PhEt)(chd)* → Ru(cyclo[C(CHCH3)CHCHCHCHCH])(chd)* + H*", "covered_by": "PhEt*, 1 in the cell, or 0.6 a nm²", "abbreviations": {"PhEt": "ethylbenzene, C8H10", "chd": "1,3-cyclohexadiene, C6H8"}, "face": "Ru(0001)", "about": "Part of a network of reactions for the thermal atomic layer deposition of Ru on itself. The slab was cut from the crystal at rev-vdW-DF2's lattice (a = 2.711, c = 4.276 Å), and is 6.4 Å thick, with its lowest 50% of atoms held. In rev-vdW-DF2's tests of this slab with Cl, CO and an adatom, a finer k-mesh than the energies' moved an energy of adsorption by up to 0.01 eV (0.5%), a wider cell (where the site was the same) by 0.01 eV (0.6%), and more held layers by 0.07 eV (3.3%), where the percentages are of those energies' mean size.", "method": "Plane-wave PAW DFT in our DFT code. rev-vdW-DF2 made the structures and vibrations, from starts that learned potentials proposed, and r²SCAN+rVV10, optB88-vdW and RPBE are single points on those structures. optB88-vdW is close kin to rev-vdW-DF2, so their agreement shows little. RPBE has no dispersion, so it binds large fragments too weakly, to the slab and to each other. A star marks what is adsorbed. Energies are electronic, with no zero-point energy unless they say so. PET-MAD ran with D3 dispersion. The slab is Ru100, with its lowest 50 atoms held, in a cell of 1.59 nm² by 27.5 Å, with a dipole correction. Its k-mesh is 2×2 shifted for structures and 3×3 shifted for energies, which are extrapolated from a Gaussian smearing of 0.2 eV. Each energy had a search for lower electronic states. rev-vdW-DF2's also tested for a magnet, and the other methods have spin only where it found one. In a bond or a structure the slab's atoms are marked (s) and the layer's (l), and z is from the slab's highest atom under the layer alone. Atoms count as bonded within 1.22 times the sum of their covalent radii plus 0.1 Å, and hollows of different stacking aren't told apart. Wavenumbers are with the slab held still, so by the reduced mass the stretch of a bond to one of its atoms is too low, by up to about half where that atom is much the lighter. The layer is held still too, so the stretch of a heavy atom's bond to one of its light atoms can be several times too low. The layer's copies are spectators, and whatever the equation names is added to them. Every structure has that same count, which stay whole on the slab but are arranged anew, and its energy is taken against the layer alone, as its own search arranged it, which needn't be the lowest way. What is added can squeeze the spectators into the rest of a small cell, which can cost more than on a wide face at this coverage. Only a metal atom that is added, bare or in a complex, may bond to spectators, and not if one of its ligands is their like. Any other bond to one counts as another species, and so as another step. Whether such a layer would form, or last at a process's temperature, isn't tested here. Each reactant and product is at its lowest found, in a cell of its own with the whole layer. But Ru(PhEt)(chd)* was sought by landing the free molecule, so a lower form may lie behind a barrier. A path may pass through such a form, and the values still count from the given one.", "the_layer_alone_in_rev-vdW-DF2": {"copies_by_their_bonds": {"C to 1 Ru (×5)": 1}}, "search": "The learned potential PET-MAD began 18 scans and 40 guesses with the bonds half made, tried tops in 64 further arrangements of the spectators, and refined the lowest. DFT tried 3 of its lowest paths, and a lower one may exist. Moves between sites, of the spectators too, are taken to be faster than the step.", "known_errors": ["Against 15 barriers of small molecules on Ru, Rh, Ir and NiAl, derived from measurements (three are those of functionals that match molecular beams, one of them RPBE), the mean absolute error was 0.41 eV (46% of the mean size) in rev-vdW-DF2, 0.50 (55%) in r²SCAN+rVV10, 0.35 (39%) in optB88-vdW and 0.16 (18%) in RPBE. On average rev-vdW-DF2 put the 7 from the gas 0.56 eV (77%) too low, the 5 splittings on the surface 0.29 eV (31%) too low and the 3 recombinations 0.28 eV (22%) too high. In rev-vdW-DF2, 29 differences between them of over 0.2 eV (0.87 on average) were 58% off, and 86% had the right sign. So rev-vdW-DF2 missed our pass mark (0.2 eV and 25%, with differences under 50% off and 85% right in sign). RPBE met it. Trends between faces are barely tested. No measured case had a halogen, a precursor or a large ligand, or was on Mo or a silicide.", "In all 26 whole reactions that were checked against tabulated enthalpies (of metal halides, carbonyls and RuO₄), all four methods put the way from the gaseous precursor to the film too far uphill, by a mean 1.6 to 1.9 eV a molecule (47% to 57% of the mean size). Their spread doesn't show this error, and how it's shared among the steps is unknown.", "That check is of clean faces. Among spectators only two values were checked, water's binding among O on Ru and CO's barrier to burning among O on Rh (with 0.44 of a layer, against the measured 0.5), and the mean absolute error was 0.18 eV (20% of the mean size) in rev-vdW-DF2, 0.33 (37%) in r²SCAN+rVV10, 0.18 (21%) in optB88-vdW and 0.27 (30%) in RPBE. These are too few for a pass.", "A lower arrangement may exist. A fragment that is no step's reactant has seldom had such a start.", "Of 161 random states and tops on covered faces, a search twice as long from another seed found one lower by over 0.1 eV for 29 (18%), by 1.12 eV at most, and only a higher one for 25. It found one for 1 of the 2 that had none.", "In 14 random cases with no spin in the narrower cells, VASP's r²SCAN+rVV10 gave the saddles' heights over their two ends within 0.008 eV of this program's on average (1.0% of their mean size), and 0.04 eV at worst."], "outcome": "The top is a saddle that was converged on DFT's forces, with a negative curvature along its mode. DFT relaxations from its two sides gave the structures before and after it. Those could stop at 0.05 eV/Å, so either may be a shelf and no true minimum.", "top_above_the_reactants_eV": {"covered": {"rev-vdW-DF2": 0.31, "r²SCAN+rVV10": 0.32, "optB88-vdW": 0.39, "RPBE": 0.46, "range": "0.15 eV, 41% of their mean size (0.08 eV without RPBE)"}, "clean": {"rev-vdW-DF2": 0.29, "r²SCAN+rVV10": 0.29, "optB88-vdW": 0.37, "RPBE": 0.45}}, "top_above_the_free_molecule_eV": {"covered": {"rev-vdW-DF2": -1.35, "r²SCAN+rVV10": -1.75, "optB88-vdW": -1.22, "RPBE": 1.27, "range": "3.02 eV, 216% of their mean size (0.53 eV without RPBE)", "signs": "differ, but only by RPBE's"}, "clean": {"rev-vdW-DF2": -1.66, "r²SCAN+rVV10": -2.1, "optB88-vdW": -1.48, "RPBE": 0.84}}, "rise_of_the_top_from_the_clean_face_eV": {"rev-vdW-DF2": 0.31, "r²SCAN+rVV10": 0.35, "optB88-vdW": 0.25, "RPBE": 0.43, "range": "0.18 eV, 54% of their mean size (0.10 eV without RPBE)", "signs": "agree"}, "rates": {"about": "By transition-state theory, at kT/h over the highest in free energy of the top and the two sides, with no tunnelling, diffusion or count of equivalent paths. Where two fragments meet, a constant is per site, and is to be multiplied by both coverages. The adsorbate's atoms vibrate harmonically on a rigid slab, with imaginary modes and those under 50 cm⁻¹ raised to that, which understates the entropy of what is loosely bound. They leave out the layer's own vibrations and the entropy of its arrangements. The products apart have no energy here, so no rise to them is counted.", "°C": [200, 300, 400], "forward": {"rev-vdW-DF2_zero_point_change_to_the_top_eV": -0.14, "rev-vdW-DF2_prefactor_over_the_top_at_300_°C_per_s": "6.6e+12", "log10_rate_constant_per_s": {"rev-vdW-DF2": [10.9, 11.3, 11.6], "r²SCAN+rVV10": [10.8, 11.2, 11.5], "optB88-vdW": [10.0, 10.6, 11.0], "RPBE": [9.3, 10.0, 10.5], "range": [1.6, 1.3, 1.1], "range_without_RPBE": [0.9, 0.7, 0.6]}}, "from_the_gas": {"about": "Of an ideal gas that is trapped at every collision, and then either leaves or takes this step, on 15 sites a nm². It assumes a free way to where the path begins, which may be a ready hole in the layer, so the real chance may be orders of magnitude lower.", "collisions_per_site_and_s_at_10_Pa": [4800.0, 4300.0, 4000.0], "log10_chance_per_collision_if_the_way_in_is_free": {"rev-vdW-DF2": [0.0, 0.0, 0.0], "r²SCAN+rVV10": [0.0, 0.0, 0.0], "optB88-vdW": [0.0, 0.0, 0.0], "RPBE": [-17.0, -14.9, -13.3], "range": [17.0, 14.9, 13.3], "range_without_RPBE": [0.0, 0.0, 0.0]}}}, "in_rev-vdW-DF2": {"apart": {"Ru(PhEt)(chd)*": "C to 1 Ru (×4)"}, "along_the_path": {"before": {"eV_against_the_top_on_the_structures_mesh": -0.33, "parting_C6–H8_Å": 1.14, "bonded": "C to 1 Ru (×4)"}, "top": {"eV_against_the_top_on_the_structures_mesh": 0.0, "parting_C6–H8_Å": 1.46, "bonded": "C to 1 Ru (×4); H to 1 Ru"}, "after": {"eV_against_the_top_on_the_structures_mesh": -0.58, "parting_C6–H8_Å": 2.34, "bonded": "C to 1 Ru (×4); H to 3 Ru"}}, "at_the_top": {"bonds_to_the_slab_Å": {"C6–Ru(s)": [2.39], "H8–Ru(s)": [1.7], "C10–Ru(s)": [2.24], "C14–Ru(s)": [2.24], "C18–Ru(s)": [2.24]}, "own_bonds_Å": {"C2–C6": 1.52, "Ru1–C9": 2.31, "C6–C9": 1.47, "Ru1–C10": 2.32, "C9–C10": 1.46, "Ru1–C12": 2.25, "C10–C12": 1.46, "Ru1–C14": 2.27, "C12–C14": 1.46, "Ru1–C16": 2.26, "C14–C16": 1.46, "Ru1–C18": 2.31, "C9–C18": 1.47, "C16–C18": 1.46, "Ru1–C20": 2.13, "Ru1–C22": 2.13, "C20–C22": 1.43, "Ru1–C24": 2.14, "C22–C24": 1.44, "C24–C26": 1.52, "C26–C29": 1.54, "Ru1–C32": 2.15, "C20–C32": 1.44, "C29–C32": 1.52}, "bader_charge_e": -0.3, "bader_charges_e": {"Ru1": 0.61, "C2": 0.02, "C6": -0.07, "C9": -0.07, "C10": -0.17, "C12": -0.15, "C14": -0.18, "C16": -0.15, "C18": -0.17, "C20": -0.11, "C22": -0.11, "C24": -0.1, "C26": 0.06, "C29": 0.06, "C32": -0.1}, "work_function_eV": {"the_layer_alone": 4.48, "with_it": 3.79}, "wavenumbers_cm-1": "844i 31 38 53 66 73 82 99 119 142 150 174 209 234 252 266 272 293 370 382 391 412 436 443 461 491 512 525 548 560 566 610 699 722 768 781 783 813 828 838 851 855 859 882 891 914 931 939 949 982 994 1006 1011 1037 1049 1074 1083 1095 1107 1122 1159 1160 1220 1228 1238 1283 1295 1296 1308 1330 1352 1354 1363 1381 1393 1409 1413 1421 1431 1436 1449 1763 2891 2904 2907 2941 2952 2963 2971 2998 3009 3016 3017 3019 3056 3057 3070 3072 3083", "to_the_nearest_spectators_Å": ["H19–H(l) 2.43"], "structure_Å": "Ru1 0.00 0.00 3.96; C2 -2.58 2.84 3.19; H3 -3.58 3.29 3.24; H4 -2.21 2.67 4.22; H5 -1.93 3.57 2.69; C6 -2.63 1.52 2.43; H7 -3.37 0.84 2.87; H8 -3.58 1.94 1.41; C9 -1.35 0.80 2.28; C10 -0.07 1.51 2.20; H11 -0.02 2.56 2.49; C12 1.18 0.75 2.20; H13 2.11 1.30 2.38; C14 1.20 -0.70 2.18; H15 2.10 -1.24 2.49; C16 -0.08 -1.39 2.19; H17 -0.10 -2.47 2.38; C18 -1.34 -0.66 2.20; H19 -2.24 -1.20 2.51; C20 -0.17 0.97 5.85; H21 -0.62 1.96 5.95; C22 -0.97 -0.21 5.85; H23 -2.06 -0.17 5.94; C24 -0.24 -1.41 5.56; H25 -0.84 -2.31 5.35; C26 1.10 -1.67 6.22; H27 1.61 -2.49 5.68; H28 0.94 -2.03 7.25; C29 1.97 -0.40 6.20; H30 2.28 -0.12 7.23; H31 2.90 -0.57 5.64; C32 1.22 0.76 5.56; H33 1.82 1.65 5.37; Ru(s) -2.65 1.52 0.04; Ru(s) 0.10 1.55 -0.04; Ru(s) 1.44 -0.85 -0.05; Ru(s) -1.30 -0.88 -0.03; H(l) -4.66 -1.18 2.40"}}, "notes": ["In RPBE the reactant lies above the free molecule at this structure, so barriers and rates from that state mean little there."], "doubts": ["The barrier to getting through the layer from the gas has no estimate here, and may be what limits this step."], "run_times": ["a search for a fragment's layers with the learned potential PET-MAD (208 atoms): 3,954 s on 16 vCPUs (AMD EPYC).", "anneals by molecular dynamics, and relaxations with a learned potential, and not DFT (118 atoms): 92 s on one shared H100.", "relaxations with a learned potential, and not DFT (118 atoms): 2 s on one shared H100.", "rev-vdW-DF2 relaxation of a slab in our DFT code, 5 runs (118 atoms): 200 to 298 s each on 16 vCPUs (AMD EPYC).", "rev-vdW-DF2 single point on a slab in our DFT code, with a search for lower electronic states, 4 runs (118 to 151 atoms): 157 to 1,994 s each on 16 vCPUs (AMD EPYC, Intel Xeon).", "a search for a fragment's poses with the learned potential PET-MAD (133 atoms): 677 s on 16 vCPUs (AMD EPYC).", "a search for a step's saddles with the learned potential PET-MAD, 2 runs (133 to 151 atoms): 1,043 to 2,192 s each on 16 vCPUs (AMD EPYC).", "a search for a fragment's poses among spectators with the learned potential PET-MAD (151 atoms): 632 s on 16 vCPUs (AMD EPYC).", "rev-vdW-DF2 search for a saddle and its ends in our DFT code, with the learned potential PET-MAD choosing the steps (151 atoms): 8,673 s on 16 vCPUs (Intel Xeon).", "r²SCAN+rVV10 single point on a slab in our DFT code, with a search for lower electronic states, 2 runs (118 to 151 atoms): 994 to 1,383 s each on 16 vCPUs (Intel Xeon).", "optB88-vdW single point on a slab in our DFT code, with a search for lower electronic states, 2 runs (118 to 151 atoms): 177 to 471 s each on 16 vCPUs (Intel Xeon).", "RPBE single point on a slab in our DFT code, with a search for lower electronic states, 2 runs (118 to 151 atoms): 115 to 237 s each on 16 vCPUs (AMD EPYC, Intel Xeon).", "rev-vdW-DF2 force constants of an adsorbate by finite differences in our DFT code, 6 runs (151 atoms): 1,148 to 5,183 s each on 16 vCPUs (AMD EPYC, Intel Xeon)."]}